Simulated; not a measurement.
{"formula": "C20H34N4O8", "space_group": "P-1", "property": "Bader charges", "method": {"name": "r²SCAN+rVV10, with Bader's analysis of the density", "program": "our DFT code", "known_error": "In our tests on over 100 crystals, our DFT code's and VASP's mean charges of an element differed by 0.01 e in the median, and by about 0.3 e at most, in perchlorates, where our DFT code's match a calculation with all the electrons."}, "notes": ["Sites are numbered by element in the order of the structure's list, and are given only where an element's atoms differ by 0.05 e or more.", "A Bader charge is not an oxidation state: in a salt it's usually smaller, and in an alloy it also counts how the atoms share the space.", "Our own script averages the atoms' charges, and gives any maximum of the density on a bond between two like atoms of a non-metal or metalloid to those atoms.", "The remaining notes are on the crystal's structure and ground state.", "In a crystal of molecules, the gap in r²SCAN+rVV10 was typically 35 to 45% narrower than by G₀W₀ in our tests."], "structure": {"cell": {"a": 6.423, "b": 7.608, "c": 11.368, "alpha": 77.79, "beta": 76.87, "gamma": 79.73}, "sites": [["C", "2i", 0.044, 0.0205, 0.2764], ["C", "2i", 0.1452, 0.1938, 0.2275], ["C", "2i", 0.1737, 0.9477, 0.636], ["C", "2i", 0.2115, 0.6212, 0.7434], ["C", "2i", 0.275, 0.6848, 0.1], ["C", "2i", 0.2841, 0.1178, 0.5958], ["C", "2i", 0.3135, 0.9885, 0.9624], ["C", "2i", 0.3212, 0.7894, 0.6942], ["C", "2i", 0.392, 0.8476, 0.0485], ["C", "2i", 0.4202, 0.1388, 0.9138], ["H", "2i", 0.0204, 0.9651, 0.1997], ["H", "2i", 0.0052, 0.2824, 0.5558], ["H", "2i", 0.0445, 0.6994, 0.9065], ["H", "2i", 0.0613, 0.4579, 0.1323], ["H", "2i", 0.1598, 0.9211, 0.3209], ["H", "2i", 0.1445, 0.9145, 0.5521], ["H", "2i", 0.1837, 0.2465, 0.301], ["H", "2i", 0.1693, 0.5693, 0.6705], ["H", "2i", 0.1657, 0.9799, 0.9348], ["H", "2i", 0.2379, 0.3863, 0.5179], ["H", "2i", 0.2928, 0.1726, 0.1597], ["H", "2i", 0.3161, 0.5161, 0.7918], ["H", "2i", 0.3172, 0.6, 0.337], ["H", "2i", 0.3732, 0.8285, 0.7691], ["H", "2i", 0.3584, 0.2456, 0.8461], ["H", "2i", 0.3936, 0.703, 0.4207], ["H", "2i", 0.4671, 0.7568, 0.6277], ["O", "2i", 0.121, 0.6701, 0.0513], ["O", "2i", 0.2969, 0.6147, 0.4229], ["O", "2i", 0.3331, 0.5719, 0.1881], ["O", "2i", 0.4749, 0.1119, 0.6035], ["N", "2i", 0.007, 0.6625, 0.8316], ["N", "2i", 0.1675, 0.2707, 0.5509]], "relaxed_in": "r²SCAN+rVV10", "starting_structure": "a measured one from the Crystallography Open Database"}, "values": {"mean_charges_e": {"C": 0.38, "H": 0.22, "O": -1.28, "N": -1.25}, "charges_of_unlike_sites_e": {"C1": 0.01, "C2": 0.3, "C3": 0.02, "C4": 0.28, "C5": 1.73, "C6": 1.54, "C7": -0.05, "C8": 0.03, "C9": -0.04, "C10": -0.03, "H1": 0.0, "H2": 0.49, "H3": 0.5, "H4": 0.52, "H5": 0.05, "H6": 0.03, "H7": 0.06, "H8": 0.05, "H9": 0.06, "H10": 0.5, "H11": 0.06, "H12": 0.09, "H13": 0.63, "H14": 0.02, "H15": 0.08, "H16": 0.63, "H17": 0.05, "N1": -1.14, "N2": -1.36}, "mean_basin_volumes_Å3": {"C": 8.0, "H": 4.7, "O": 17.6, "N": 14.2}}, "ground_state": {"method": "r²SCAN+rVV10", "program": "our DFT code", "energy_above_hull_meV_per_atom": 96, "magnetic_order": "none"}, "notes_on_the_results": {"notes": ["The remaining notes are on the crystal's structure and ground state.", "Its volume ends 6% smaller than in the measured structure from which it began. The calculation leaves out thermal and zero-point expansion."]}, "run_times": {"this_property": ["Our DFT code, r²SCAN+rVV10 single point with Bader charges (66 atoms, 84 k-points): 28 s on 16 vCPUs (AMD EPYC)."]}}